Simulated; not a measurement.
{"formula": "Na2NbBr6", "space_group": "R-3", "property": "refractive index and optical absorption", "method": {"name": "r²SCAN+rVV10 by independent particles, moved to HSE06's gap, without excitons, local fields, phonons or spin–orbit coupling", "program": "dft", "known_error": "We have no test on magnets, and in our tests on 54 other crystals with direct gaps over 1.2 eV, it missed the refractive index measured below the gap by 3% on average."}, "notes": ["The onsets share the error of HSE06's gap. In our one test on a magnet of a 4d or 5d metal HSE06's gap was about 2 eV wider than the measured one, and in 44 magnetic insulators of 3d metals it missed by 0.7 eV on average.", "Coordinates of k are in the reciprocal axes of the conventional cell.", "The remaining notes are on the crystal's structure and ground state.", "Without a U, the gap in r²SCAN+rVV10 of a compound with moments on an open d shell can be several times too narrow.", "r²SCAN+rVV10 can choose the wrong magnetic order, or give one to a crystal that really has none."], "caution": "Some of these results are doubtful; see the notes after them.", "values": {"refractive_index_at_long_wavelengths": 2.1, "electronic_permittivity": 4.43, "refractive_index_at_589_nm": 1.8, "refractive_index_at_589_nm_by_polarisation": {"across c": 1.85, "along c": 1.7}, "birefringence_at_long_wavelengths": 0.117, "birefringence_at_589_nm": 0.149, "abbe_number": null, "onset_of_direct_absorption_at_1_per_μm_eV": 1.52, "onset_above_band_gap_eV": 0.13, "onset_of_direct_absorption_at_10_per_μm_eV": 1.55, "direct_absorption_at_589_nm_per_μm": 0, "efficiency_of_an_ideal_solar_cell_0.5_μm_thick_by_direct_absorption_percent": 11.2}, "structure": {"cell": {"a": 7.058, "c": 18.292}, "sites": [["Na", "6c", 0, 0, 0.2003], ["Nb", "3a", 0, 0, 0], ["Br", "18f", 0.0112, 0.3946, 0.7473]], "relaxed_in": "r²SCAN+rVV10", "starting_structure": "a calculated one from the Alexandria database"}, "ground_state": {"method": "r²SCAN+rVV10", "program": "dft", "energy_above_hull_meV_per_atom": 50, "magnetic_order": "ferromagnetic"}, "notes_on_the_results": {"notes": ["Every transition is moved up by 1.09 eV, which makes the least direct gap 1.52 eV, as in HSE06. The band gap in HSE06 is 1.39 eV, and without phonons nothing is absorbed between the two.", "The transition across r²SCAN+rVV10's least direct gap, at a point near k = (0.11, 0.44, 0), is weak: its Kane energy 2|p|²/m is 0.04 eV, as a mean over polarisations (0.05 across c and 0.04 along c). No transition at that point up to 3.0 eV higher has a mean Kane energy of 1 eV. But absorption is strong just above that gap, so the transition across the least direct gap doesn't describe the edge.", "Up to 9 eV, the mean ε₂, smoothed by 0.1 eV, has peaks of 4.4 at 1.7 eV, 4.0 at 4.2 eV, 4.2 at 6.3 eV and 3.7 at 7.8 eV.", "The mean index rises by 0.7273 from 656 to 486 nm, for an Abbe number of 1.1, which doesn't count, since the crystal absorbs at or near those wavelengths.", "Sunlight (AM1.5G) offers 33.2 mA/cm² above the band gap of 1.39 eV, of which a film 500 nm thick on a mirror, with no reflection at its front, absorbs 11.4 by direct transitions. With only the radiative loss of a perfect absorber with that gap, a film's efficiency would be 11.2%. That is as uncertain as the absorption near the edge.", "The shift exceeds the gap that it corrects, so the strength of the absorption near the edge is uncertain. Where that absorption is strong, the index is uncertain too, even at long wavelengths. In a magnet one shift for all transitions is crude, and those within an ion's own shell, which colour many such crystals, are missing."]}, "run_times": {"this_property": ["HSE06 single point with band energies (9 atoms, 3×3×3 k-mesh, bands at 5 k-points, spin-polarised): 26 s on 16 vCPUs (Intel Xeon).", "r²SCAN+rVV10 single point with independent-particle optics (9 atoms, 256 k-points, 89 bands, k·p interpolation between the k-points, spin-polarised): 58 s on 16 vCPUs (Intel Xeon).", "r²SCAN+rVV10 single point with independent-particle optics (9 atoms, 256 k-points, 1 k-point for the optics, 18 empty bands, spin-polarised): 25 s on 16 vCPUs (Intel Xeon).", "Together these used 29 vCPU-minutes."]}}